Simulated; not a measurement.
{"formula": "TlCaScCl6", "space_group": "P-31c", "property": "orbital make-up of the electronic states", "method": {"name": "r²SCAN+rVV10, with Löwdin's projections of the states", "program": "our DFT code", "known_error": "In our tests on 61 crystals, our DFT code and VASP agreed within 0.05 eV on a centre and 1 point on a share nine times in ten, but another choice of orbitals often changes a share by 10 to 60% of itself, and typically moves a centre by 0.1 eV, or by 0.3 for an early metal's d and 0.7 for a metal's p."}, "notes": ["Our DFT code projects the states on free atoms' orbitals, made orthogonal by Löwdin's method, and our own script averages over energy, so counts and shares are approximate.", "A shell's centre is the mean energy of the middle 80% of its filled states, over all its element's atoms, and its marks are the means around their 10% and 90% points. Its count includes its share of the bonds, so a formally empty shell has one too.", "Energies are from the valence-band top, and states are counted down to −17 eV. A shell may have gaps between its marks, so its centre is a mean and needn't be a level. Weight in a distant band can pull a mark far out, and the centre too.", "The shares of the highest filled and the lowest empty state are means over any states that are degenerate with them. Those within 0.3 eV can differ, since a flatter band nearby can outweigh that state.", "The rest of the states lies in shells that aren't named, such as most elements' outer s, or in no orbital, as between the atoms. Most metals' empty p shells aren't projected on, so their neighbours' counts and shares take in part of that weight.", "The empty d shell of Ca is projected on for the shares, and not for the counts.", "The d shells of Ca and Sc are wide enough to take in part of the neighbours' states, so their weight in the filled states can be too high.", "These states are calculated without spin–orbit coupling, which would split Tl 6p.", "The remaining notes are on the crystal's structure and ground state.", "The gap of a halide in r²SCAN+rVV10 is typically 25 to 35% too narrow, by our tests."], "structure": {"cell": {"a": 6.867, "c": 13.063}, "sites": [["Tl", "2b", 0, 0, 0], ["Ca", "2c", "1/3", "2/3", 0.25], ["Sc", "2d", "2/3", "1/3", 0.25], ["Cl", "12i", 0.0247, 0.3876, 0.6382]], "relaxed_in": "r²SCAN+rVV10", "starting_structure": "a calculated one from the Alexandria database"}, "values": {"filled_shells": {"Tl 6s": {"electrons_per_atom": 2.0, "centre_eV": -2.78, "lower_mark_eV": -4.4, "upper_mark_eV": -0.4}, "Tl 6p": {"electrons_per_atom": 0.7, "centre_eV": null, "lower_mark_eV": null, "upper_mark_eV": -1.6}, "Sc 3d": {"electrons_per_atom": 1.5, "centre_eV": null, "lower_mark_eV": null, "upper_mark_eV": -1.8}, "Cl 3p": {"electrons_per_atom": 5.6, "centre_eV": -2.07, "lower_mark_eV": -3.2, "upper_mark_eV": -1.1}}, "shares_within_0.3_eV_of_the_valence_band_top_percent": {"Cl 3p": 64, "Tl 6s": 33, "Sc 3d": 1, "the rest": 2}, "shares_within_0.3_eV_of_the_conduction_band_bottom_percent": {"Sc 3d": 85, "Cl 3p": 8, "Tl 6p": 3, "Ca 3d": 1, "the rest": 3}, "shares_of_the_highest_filled_state_percent": {"Cl 3p": 66, "Tl 6s": 33, "the rest": 1}, "shares_of_the_lowest_empty_state_percent": {"Sc 3d": 83, "Tl 6p": 9, "Cl 3p": 4, "Ca 3d": 1, "the rest": 3}}, "ground_state": {"method": "r²SCAN+rVV10", "program": "our DFT code", "energy_above_hull_meV_per_atom": 22, "magnetic_order": "none"}, "notes_on_the_results": {"notes": ["Part of Tl 6p lies far down, among the s bands, which pull its lower mark down to −14.3 eV, and can pull its centre too, which comes out at −5.18 eV, so neither is given as a value.", "Part of Sc 3d lies far down, among the s bands, which pull its lower mark down to −11.2 eV, and can pull its centre too, which comes out at −3.14 eV, so neither is given as a value."]}, "run_times": {"this_property": ["Our DFT code, r²SCAN+rVV10 single point with density of states, 2 runs (18 atoms, 75 k-points, 500-point k-mesh for the density of states): 20 to 42 s each on 16 vCPUs.", "Of these, the runs added for the analysis of the shells (methods run: r²SCAN+rVV10) used 5.3 vCPU-minutes.", "Of these, the runs added for the analysis of the band edges (methods run: r²SCAN+rVV10) used 11 vCPU-minutes.", "A calculation may also rest on runs that weren't added for it."]}}